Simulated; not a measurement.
{"formula": "Sr2CuAu3Sn4", "space_group": "P-4m2", "property": "relaxed structure and formation energy", "method": {"name": "r²SCAN", "program": "our DFT code", "known_error": "On alloys and other crystals with few anions or none in our tests, it missed measured formation enthalpies by 0.05 eV per atom and volumes by 1.5% on average. Its competing phases and elements may have used any of our builds. Put on one zero, their energies agreed within 0.13 meV per atom in nine of ten, but about one magnetic run in fifty ended in another state."}, "notes": ["A learned potential took the relaxation's first steps, and DFT finished it. No distortion of lower symmetry was looked for, except any that an order of spins or orbitals brings, so the crystal may be unstable against one.", "The values with spin–orbit coupling rest on a further run, with no atom moved. All the others leave it out. In our tests on six compounds, our DFT code and VASP differed by 0.01 eV per atom on average in the coupling's effect on the formation energy.", "The hull is built from a list of measured and predicted phases of these elements, in the same method. Most of those were relaxed by a learned potential and then loosely by DFT, which in a few left the potential's cell as it was.", "In our tests the cohesive energies of 22 transition metals missed by 0.4 eV per atom on average, and a compound carries its elements' errors in proportion.", "The states at the Fermi level are averaged over about 0.1 eV.", "A label such as Au1 counts that element's sites, in the structure's order.", "The formation energy is relative to fcc Sr (ferromagnetic in r²SCAN, unlike the real metal; the moments lower that metal by about 8 meV per Sr atom), fcc Cu, fcc Au and grey Sn.", "Our list of phases has no other structure of this formula, so none was compared.", "r²SCAN puts grey tin, the reference for Sn, about 0.1 eV per atom too far below white tin, the metal (against the real difference in Mehl et al., arXiv:2010.07168). So a metal's formation energy can be about 0.1 eV too high for each Sn atom, as our fit to measured intermetallics also finds, with a wide scatter. That changes its energy above the hull only where elemental Sn is a competing phase."], "structure": {"cell": {"a": 4.635, "c": 11.397}, "sites": [["Sr", "2g", 0, 0.5, 0.2379], ["Cu", "1a", 0, 0, 0], ["Au", "1b", 0.5, 0.5, 0], ["Au", "2g", 0, 0.5, 0.642], ["Sn", "1c", 0.5, 0.5, 0.5], ["Sn", "1d", 0, 0, 0.5], ["Sn", "2g", 0, 0.5, 0.8779]], "relaxed_in": "r²SCAN", "before_relaxation": {"source": "a calculated one from the Alexandria database", "space_group": "P-4m2", "cell": {"a": 4.688, "c": 11.544}, "sites": [["Sr", "2g", 0, 0.5, 0.2372], ["Cu", "1a", 0, 0, 0], ["Au", "1b", 0.5, 0.5, 0], ["Au", "2g", 0, 0.5, 0.6431], ["Sn", "1c", 0.5, 0.5, 0.5], ["Sn", "1d", 0, 0, 0.5], ["Sn", "2g", 0, 0.5, 0.8786]]}}, "values": {"formation_energy_eV_per_atom": -0.526, "energy_above_hull_meV_per_atom": 12, "cohesive_energy_eV_per_atom": 3.61, "band_gap_eV": 0.0, "states_at_fermi_level_per_eV_per_atom": 0.35, "unenhanced_sommerfeld_coefficient_mJ_per_K2_per_mol_of_atoms": 0.83, "density_g_per_cm3": 8.85, "volume_Å3_per_atom": 24.48, "magnetic_order": "none", "formation_energy_with_spin_orbit_eV_per_atom": -0.537, "band_gap_with_spin_orbit_eV": 0.0, "states_at_fermi_level_with_spin_orbit_per_eV_per_atom": 0.36, "dimensions_of_bonding": 3, "is_polar": false, "nearest_neighbours_Å": {"Au–Sn": 2.69, "Cu–Sn": 2.7, "Sr–Sn": 3.53}, "neighbours": {"Sr": "8 Sn (4 at 3.53 and 4 at 3.78 Å), 6 Au (4 at 3.55 and 2 at 3.57 Å) and 2 Cu at 3.57 Å [1 more Sn at 4.10 Å]", "Cu": "4 Sn at 2.70 Å, 4 Au at 3.28 Å and 4 Sr at 3.57 Å", "Au1": "4 Sn at 2.70 Å, 4 Cu at 3.28 Å and 4 Sr at 3.57 Å", "Au2": "5 Sn (1 at 2.69 and 4 at 2.83 Å) and 4 Sr at 3.55 Å", "Sn1 and Sn2": "4 Au at 2.83 Å, 4 Sn at 3.28 Å and 4 Sr at 3.78 Å [distorted cuboctahedron]", "Sn3": "3 Au (1 at 2.69 and 2 at 2.70 Å), 2 Cu at 2.70 Å and 4 Sr at 3.53 Å [1 more Sr at 4.10 Å]"}, "lowest_mixture_of_other_formulas": [{"formula": "SrAu2Sn2", "space_group": "P4/nmm", "share_of_atoms": 0.556, "formation_energy_eV_per_atom": -0.585, "structure_is_from": "the Materials Project"}, {"formula": "SrAuSn", "space_group": "Pnma", "share_of_atoms": 0.233, "formation_energy_eV_per_atom": -0.815, "structure_is_from": "the Materials Project"}, {"formula": "SrCu9Sn4", "space_group": "I4/mcm", "share_of_atoms": 0.156, "formation_energy_eV_per_atom": -0.147, "structure_is_from": "the Materials Project"}, {"formula": "Sn", "share_of_atoms": 0.056}], "energy_above_that_mixture_meV_per_atom": 12}, "notes_on_the_results": {"notes": ["No lower state came from starting with parallel spins."]}, "run_times": {"relaxation_and_ground_state": ["The learned potential PET-MAD, first guess at the structure, which DFT may not use (10 atoms): 10 s on 4 vCPUs (AMD EPYC).", "Our DFT code, r²SCAN single point, 5 runs (10 atoms): from 11 s (128 k-points, light settings) to 27 s (384 k-points) on 4 vCPUs (AMD EPYC), summing to 89 s.", "Our DFT code, r²SCAN relaxation, 2 runs (10 atoms, 5 steps): 14 s (192 k-points) and 17 s (384 k-points) on 16 vCPUs (AMD EPYC).", "Our DFT code, r²SCAN single point with band energies (10 atoms, 196 k-points, bands at 101 k-points): 17 s on 16 vCPUs (AMD EPYC).", "Our DFT code, r²SCAN single point with density of states (10 atoms, 147 k-points, 1,176-point k-mesh for the density of states): 17 s on 16 vCPUs (AMD EPYC).", "Our DFT code, r²SCAN+SOC single point with density of states (10 atoms, 147 k-points, 1,176-point k-mesh for the density of states): 53 s on 16 vCPUs (AMD EPYC).", "Together these used 38 vCPU-minutes."]}}